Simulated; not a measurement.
{"formula": "YAg3Te3", "space_group": "R-3", "property": "surface energy and band edges", "of": {"face": "(1 0 -1 0)", "termination": "half a plane of YAg3Te3, with YAg3Te3 at 2.21 Å beneath it as cut"}, "method": {"name": "r²SCAN+rVV10 on a slab, with HSE06 for the band edges that are marked so", "program": "dft", "known_error": "In our tests on ten faces, ionisation energies were on average 0.4 eV off in HSE06 and 0.8 in r²SCAN, and up to 1.1 and 1.7 too low (MgO), and seven faces' affinities 0.3 and 0.4 eV off on average, and up to 0.9 and 1.2; the surface energy is untested."}, "notes": ["The band edges are the crystal's own, and leave out the face's states in the gap.", "The cut leaves half of one plane on each side, and a face that ends in a whole plane can have very different values.", "The slab is bare and stoichiometric. A learned potential (PET-OMat) chose its cut and starting positions, from which r²SCAN+rVV10 relaxed it, with its middle held. A reconstruction may have been missed.", "The remaining notes are on the crystal's structure and ground state.", "r²SCAN+rVV10 puts Cu's and Ag's filled d levels too high, so such a compound's gap is typically 0.6 to 1.1 eV too narrow, and can close.", "With spin–orbit coupling a gap in r²SCAN+rVV10 is usually too narrow, so it needn't be nearer the real one than the gap without."], "caution": "Some of these results are doubtful; see the notes after them.", "values": {"surface_energy_J_per_m2": 0.52, "ionisation_energy_eV": 4.9, "electron_affinity_eV": 3.52, "ionisation_energy_hse06_eV": 5.06, "electron_affinity_hse06_eV": 3.28, "gap_at_face_eV": 1.23, "empty_surface_states_below_conduction_bottom_eV": 0.15, "tensile_surface_stress_averaged_over_directions_N_per_m": -0.1, "outer_atoms_move_out_from_slab_middle_A": {"Ag": {"least": -1.92, "greatest": -0.3}, "Te": 0.09, "Y": -0.72}}, "structure": {"cell": {"a": 7.726, "c": 21.998}, "sites": [["Ag", "18f", 0.0058, 0.3626, 0.3693], ["Y", "6c", 0, 0, 0.1677], ["Te", "18f", 0.0007, 0.3187, 0.5734]], "relaxed_in": "r²SCAN+rVV10", "starting_structure": "a calculated one from the Open Quantum Materials Database", "slab": {"atoms": 112, "thickness_A": 17.8, "surface_cell": {"a": 7.73, "b": 22.0, "gamma": 90.0}}}, "ground_state": {"method": "r²SCAN+rVV10", "program": "dft", "energy_above_hull_meV_per_atom": 11, "magnetic_order": "none"}, "notes_on_the_results": {"notes": ["Relaxing forms new Ag–Ag bonds of 2.79 Å in place of severed ones.", "It moves Ag atoms by up to 2.8 Å, so the values are of a face that has rearranged, and may no longer end as it was cut.", "The cut breaks 8.2 Ag–Te (2.85 to 2.94 Å) and 3.5 Y–Te (3.08 to 3.10 Å) bonds per nm², besides 4.1 Ag–Ag (2.97 to 3.16 Å) contacts, for the two new faces together.", "The values leave out spin–orbit coupling, which takes the crystal's gap from 1.38 to 1.13 eV, and can move both band edges."]}, "run_times": {"this_property": ["The learned potential PET-OMat, first guess at the structure, which DFT may not use (14 atoms): 8 s on 4 vCPUs (Intel Xeon).", "The learned potential PET-OMat, screening and relaxations of candidate slabs, 3 runs (at most 128 atoms): from 1.9 min (1 face) to 11 min (15 faces) on 16 vCPUs (AMD EPYC), summing to 16 min.", "r²SCAN+rVV10 relaxation in a fixed cell, 8 runs (cell with vacuum): from 1.8 min (56 atoms, 4 k-points, 6 steps) to 4.5 min (84 atoms, 4 k-points, 10 steps) on 16 vCPUs (Intel Xeon), summing to 24 min.", "r²SCAN+rVV10 single point, 9 runs (cell with vacuum): from 34 s (56 atoms, 6 k-points) to 2.2 min (112 atoms, 3 k-points) on 16 vCPUs, summing to 11 min.", "r²SCAN+rVV10 single point, 3 runs (14 atoms): from 15 s (48 k-points) to 39 s (33 k-points) on 4 vCPUs (Intel Xeon), summing to 76 s.", "r²SCAN+rVV10 single point (84 atoms, 6 k-points, cell with vacuum): 4 s on one H100 GPU.", "r²SCAN+rVV10 single point with band energies, 4 runs (cell with vacuum): from 2.0 min (84 atoms, 6 k-points, bands at 17 k-points) to 7.5 min (112 atoms, 3 k-points, bands at 11 k-points) on 16 vCPUs, summing to 20 min.", "r²SCAN+rVV10 single point with band energies, 2 runs (14 atoms, bands at 1 k-point): 8 s (25 k-points) and 17 s (50 k-points) on 4 vCPUs (Intel Xeon).", "HSE06 single point with band energies (14 atoms, 50 k-points, bands at 2 k-points): 1.8 min on 16 vCPUs (Intel Xeon).", "HSE06 single point, 2 runs (2 k-points, cell with vacuum): 4.7 min (56 atoms) and 5.8 min (70 atoms) on 16 vCPUs (Intel Xeon).", "Together these used 22 vCPU-hours and 4 s of an H100.", "These runs were for 4 cuts of its faces together."]}}